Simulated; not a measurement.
{"title": "The residual resistivity of Rh (fcc) with Mg on sites of Rh, 12.0 for each 100 of all its sites", "composition, at.%": {"Rh": 88.0, "Mg": 12.0}, "the perfect crystal": "Rh (fcc), Fm-3m (225)", "series": ["The residual resistivity of Rh (fcc) with Mg on sites of Rh", "The residual resistivity of Rh (fcc) with defects, about 12 for each 100 of all the crystal's sites", "The residual resistivity of metals with Mg on sites of the host, about 12 for each 100 of all the crystal's sites"], "method": "The Kubo–Greenwood formula, summed by our own script on the levels and velocities of plane-wave PAW DFT in VASP 6.6.1, in r²SCAN, PBEsol and LDA, all on structures that PBEsol relaxed at 400 eV on 2×2×2 k-points. Each method has one self-consistent run on each cell, on 8 other inequivalent k-points, at 400 eV, with a Gaussian smearing of 0.1 eV and the PBE PAW datasets Mg and Rh. The runs have no spin, and no moments were tried. A periodic cell conducts perfectly by itself, so each one's conductivity, as a mean over directions, was summed with an added scattering rate η of 0.1 to 0.5 eV (a Lorentzian's half width), and fitted to 1/(ρ + aη) + cη. The result is the cells' mean ρ, and the extrapolation is our own. The atoms are at rest, so it leaves out phonons, as well as grain boundaries, surfaces, spin–orbit coupling and localisation beyond the cell.", "structures found by": "Three supercells of different shapes each had 208 Rh sites. In each, 25 random Rh atoms were replaced by Mg. Each cell was shaken and relaxed on the learned potential PET-MAD, and PBEsol then relaxed its atoms and its cell. The disorder is frozen in, and wasn't annealed. We didn't calculate whether the crystal would hold so much, or would hold it in this form, so a real film may instead have other defects, clusters or a second phase.", "our tests": "We compared about 680 of our results with about 3 defects for each 100 sites, in PBEsol, with the dilute limit by another method and program, which they needn't match exactly. In hosts with ample carriers, about 530 defects with no spin gave a median of 0.99 times that limit, with four fifths between 0.78 and 1.22 times, and all between 0.3 and 2.5. Another 70 weak scatterers, whose limit is under 5 µΩ·cm, gave 0.8 to 2.3 times, and 34 that were run with spin 0.2 to 1.9. In semimetals and other hosts with few carriers, 46 gave 0.1 to 3.3 times. That leaves out the cases that we call unresolved and ten whose guests lay in another place, and no larger amount was compared. The functionals share these errors, so their spread is no bound on them.", "lab check": "This method narrowly passed its lab check on crystals. r²SCAN (or PBEsol, for three with moments) was off by a factor of 1.32 on average, where our limit for passing is 1.35, against the measured residual resistivities of 21 crystals with 2 to 26% of vacancies or solutes. It gave 0.6 to 1.3 times the measured value, but 3.5 times for one nitride whose perfect crystal is unstable. It put in the right order all ten pairs that differ only in amount, and whose measured values differ by over 20%. None had interstitials or exchanged atoms, and none was of NiAl, TiN, Ru, Mo, Rh or Ir.", "results": {"r²SCAN": {"the residual resistivity, in µΩ·cm": 41.0, "the same from each cell alone, µΩ·cm": [41.2, 38.3, 43.5], "the same from η of 0.2 to 0.6 eV, µΩ·cm": 41.1, "the same for the perfect crystal, which should give zero, µΩ·cm": 0.3, "states at the Fermi level, per eV and atom": 1.1, "the perfect crystal's states there": 1.1}, "PBEsol": {"the residual resistivity, in µΩ·cm": 40.3, "the same from each cell alone, µΩ·cm": [40.4, 37.8, 42.6], "the same from η of 0.2 to 0.6 eV, µΩ·cm": 40.5, "the same for the perfect crystal, which should give zero, µΩ·cm": 0.3, "states at the Fermi level, per eV and atom": 1.2, "the perfect crystal's states there": 1.2}, "LDA": {"the residual resistivity, in µΩ·cm": 40.1, "the same from each cell alone, µΩ·cm": [40.3, 37.7, 42.3], "the same from η of 0.2 to 0.6 eV, µΩ·cm": 40.3, "the same for the perfect crystal, which should give zero, µΩ·cm": 0.3, "states at the Fermi level, per eV and atom": 1.2, "the perfect crystal's states there": 1.2}}, "the methods' range, as % of their mean": 2, "the resistivity over the number of defects for each 100 of all the sites, µΩ·cm": {"r²SCAN": 3.4, "PBEsol": 3.4, "LDA": 3.3}, "the relaxed cells, in PBEsol": {"density, g/cm³": 11.3, "the perfect crystal's density, g/cm³": 12.7, "swelling over the perfect crystal with as many sites, % by volume (unsure by 0.5 points or more)": 2.0, "the largest principal strain of any cell against the perfect crystal, at equal volumes, % (unsure by up to 2 points)": 0.1, "rms move of the atoms from their sites, Å": 0.04, "shortest and typical distance from an atom of the first element to the nearest of the second, Å": {"Mg–Mg": [2.7, 2.8], "Mg–Rh": [2.63, 2.66], "Rh–Rh": [2.59, 2.64]}}, "the first cell": {"vectors, Å": [[3.803, -9.503, 9.496], [3.799, -7.605, -11.397], [13.307, 5.703, 0.004]], "atoms, Å": [["Mg", 15.23, -13.32, -1.92], ["Mg", 19.01, -9.49, -1.89], ["Mg", 15.2, -11.33, 0.0], ["Mg", 7.64, -5.73, -9.49], ["Mg", 5.68, -9.52, -7.68], ["Mg", 11.42, -3.84, -7.58], ["Mg", 5.69, -11.44, -5.67], ["Mg", 15.21, -5.72, -1.89], ["Mg", 9.48, -13.27, 0.03], ["Mg", 5.67, -7.63, -5.72], ["Mg", 7.61, -9.5, -1.89], ["Mg", 13.32, -9.5, 3.83], ["Mg", 5.7, -5.7, -3.81], ["Mg", 9.55, -3.87, -1.93], ["Mg", 17.1, -3.78, 5.68], ["Mg", 1.91, -3.81, -5.7], ["Mg", 5.65, -3.81, -1.86], ["Mg", 7.53, -1.87, -1.94], ["Mg", 9.57, 0.05, -1.95], ["Mg", 3.79, -7.61, 0.01], ["Mg", 9.56, -1.89, 0.1], ["Mg", 9.43, -7.62, 5.7], ["Mg", 11.41, -5.68, 5.72], ["Mg", 13.37, -3.76, 5.69], ["Mg", 11.39, 3.81, 0.01], ["Rh", 17.07, -3.8, -9.52], ["Rh", 17.06, -5.74, -7.61], ["Rh", 17.09, -7.61, -5.68], ["Rh", 15.19, -11.34, -3.76], ["Rh", 17.09, -9.48, -3.81], ["Rh", 19.01, -7.61, -3.8], ["Rh", 17.1, -11.36, -1.94], ["Rh", 11.39, -5.73, -9.49], ["Rh", 13.34, -3.8, -9.47], ["Rh", 15.17, -1.91, -9.47], ["Rh", 9.49, -9.5, -7.59], ["Rh", 11.41, -7.59, -7.6], ["Rh", 13.33, -5.73, -7.58], ["Rh", 15.21, -3.81, -7.58], ["Rh", 9.49, -11.41, -5.69], ["Rh", 11.41, -9.49, -5.73], ["Rh", 13.3, -7.6, -5.69], ["Rh", 15.21, -5.73, -5.68], ["Rh", 17.03, -3.81, -5.71], ["Rh", 9.52, -13.3, -3.77], ["Rh", 11.4, -11.39, -3.82], ["Rh", 13.29, -9.5, -3.81], ["Rh", 15.19, -7.61, -3.83], ["Rh", 17.1, -5.7, -3.81], ["Rh", 9.47, -15.19, -1.92], ["Rh", 11.42, -13.31, -1.93], ["Rh", 13.25, -11.37, -1.91], ["Rh", 15.22, -9.45, -1.93], ["Rh", 17.1, -7.6, -1.9], ["Rh", 17.13, -9.46, 0.03], ["Rh", 19.03, -7.56, 0.02], ["Rh", 5.66, -7.57, -9.51], ["Rh", 9.45, -3.79, -9.49], ["Rh", 7.65, -7.62, -7.58], ["Rh", 9.54, -5.71, -7.57], ["Rh", 13.34, -1.89, -7.58], ["Rh", 15.19, 0.01, -7.63], ["Rh", 7.66, -9.54, -5.69], ["Rh", 9.5, -7.63, -5.69], ["Rh", 11.41, -5.75, -5.67], ["Rh", 13.35, -3.82, -5.69], ["Rh", 15.23, -1.86, -5.69], ["Rh", 7.63, -11.41, -3.79], ["Rh", 9.53, -9.51, -3.82], ["Rh", 11.41, -7.61, -3.78], ["Rh", 13.29, -5.71, -3.81], ["Rh", 15.2, -3.8, -3.78], ["Rh", 7.6, -13.26, -1.91], ["Rh", 9.54, -11.39, -1.92], ["Rh", 11.36, -9.49, -1.9], ["Rh", 13.31, -7.64, -1.9], ["Rh", 17.13, -3.79, -1.91], ["Rh", 7.62, -15.23, 0.02], ["Rh", 11.45, -11.38, 0.0], ["Rh", 13.28, -9.48, 0.03], ["Rh", 15.18, -7.65, 0.02], ["Rh", 17.11, -5.69, 0.02], ["Rh", 13.26, -11.4, 1.92], ["Rh", 15.22, -9.5, 1.94], ["Rh", 17.1, -7.59, 1.87], ["Rh", 3.75, -7.59, -7.63], ["Rh", 5.69, -5.74, -7.57], ["Rh", 7.63, -3.79, -7.54], ["Rh", 7.63, -5.71, -5.74], ["Rh", 9.52, -3.78, -5.68], ["Rh", 11.44, -1.9, -5.69], ["Rh", 13.3, -0.02, -5.71], ["Rh", 5.69, -9.5, -3.78], ["Rh", 7.65, -7.62, -3.82], ["Rh", 9.48, -5.73, -3.82], ["Rh", 11.43, -3.8, -3.84], ["Rh", 13.31, -1.91, -3.82], ["Rh", 15.22, -0.01, -3.78], ["Rh", 5.67, -11.43, -1.92], ["Rh", 9.53, -7.58, -1.89], ["Rh", 11.46, -5.73, -1.9], ["Rh", 13.28, -3.81, -1.89], ["Rh", 15.17, -1.94, -1.88], ["Rh", 7.59, -11.4, 0.01], ["Rh", 9.5, -9.52, 0.02], ["Rh", 11.4, -7.6, 0.01], ["Rh", 13.3, -5.73, 0.01], ["Rh", 15.18, -3.8, 0.03], ["Rh", 7.59, -13.31, 1.91], ["Rh", 9.5, -11.38, 1.9], ["Rh", 11.4, -9.49, 1.89], ["Rh", 13.31, -7.6, 1.89], ["Rh", 15.22, -5.71, 1.87], ["Rh", 17.1, -3.81, 1.92], ["Rh", 15.25, -7.57, 3.81], ["Rh", 17.1, -5.7, 3.8], ["Rh", 3.77, -5.7, -5.7], ["Rh", 5.67, -3.8, -5.74], ["Rh", 7.57, -1.9, -5.66], ["Rh", 3.76, -7.63, -3.77], ["Rh", 7.6, -3.8, -3.85], ["Rh", 9.51, -1.92, -3.81], ["Rh", 11.47, 0.0, -3.8], ["Rh", 13.33, 1.93, -3.78], ["Rh", 5.7, -7.6, -1.9], ["Rh", 7.62, -5.76, -1.88], ["Rh", 11.47, -1.9, -1.9], ["Rh", 13.31, 0.0, -1.89], ["Rh", 5.68, -9.51, 0.02], ["Rh", 7.59, -7.59, 0.02], ["Rh", 9.52, -5.72, 0.04], ["Rh", 11.46, -3.83, 0.03], ["Rh", 13.3, -1.91, 0.0], ["Rh", 15.18, -0.01, 0.0], ["Rh", 5.72, -11.37, 1.9], ["Rh", 7.62, -9.51, 1.89], ["Rh", 9.5, -7.61, 1.92], ["Rh", 11.38, -5.71, 1.92], ["Rh", 13.3, -3.81, 1.92], ["Rh", 15.19, -1.89, 1.92], ["Rh", 7.59, -11.39, 3.79], ["Rh", 9.51, -9.49, 3.78], ["Rh", 11.4, -7.6, 3.77], ["Rh", 13.33, -5.71, 3.76], ["Rh", 15.21, -3.79, 3.73], ["Rh", 13.31, -7.56, 5.69], ["Rh", 15.21, -5.75, 5.7], ["Rh", 3.77, -3.79, -3.79], ["Rh", 5.67, -1.89, -3.86], ["Rh", 7.58, 0.04, -3.83], ["Rh", 3.75, -5.71, -1.9], ["Rh", 11.44, 1.91, -1.91], ["Rh", 13.32, 3.8, -1.89], ["Rh", 5.72, -5.73, 0.01], ["Rh", 7.6, -3.83, 0.05], ["Rh", 11.46, 0.02, 0.03], ["Rh", 13.33, 1.9, 0.01], ["Rh", 5.71, -7.61, 1.91], ["Rh", 7.6, -5.71, 1.9], ["Rh", 9.51, -3.8, 1.91], ["Rh", 11.45, -1.9, 1.93], ["Rh", 13.32, 0.01, 1.9], ["Rh", 5.71, -9.52, 3.77], ["Rh", 7.58, -7.59, 3.78], ["Rh", 9.5, -5.7, 3.78], ["Rh", 11.39, -3.79, 3.77], ["Rh", 13.32, -1.88, 3.81], ["Rh", 15.21, 0.0, 3.78], ["Rh", 5.71, -11.39, 5.72], ["Rh", 7.56, -9.53, 5.7], ["Rh", 15.23, -1.81, 5.71], ["Rh", 11.39, -7.65, 7.6], ["Rh", 13.35, -5.72, 7.6], ["Rh", 15.22, -3.78, 7.6], ["Rh", 1.93, -3.82, -1.91], ["Rh", 3.79, -1.89, -1.89], ["Rh", 5.65, -0.02, -1.89], ["Rh", 3.76, -3.83, 0.04], ["Rh", 5.7, -1.9, 0.04], ["Rh", 7.57, 0.03, 0.02], ["Rh", 9.53, 1.84, 0.02], ["Rh", 3.8, -5.68, 1.9], ["Rh", 5.71, -3.8, 1.87], ["Rh", 7.59, -1.9, 1.91], ["Rh", 9.51, 0.03, 1.92], ["Rh", 11.4, 1.88, 1.91], ["Rh", 3.81, -7.57, 3.77], ["Rh", 5.72, -5.71, 3.8], ["Rh", 7.61, -3.82, 3.78], ["Rh", 9.5, -1.9, 3.78], ["Rh", 11.4, -0.04, 3.81], ["Rh", 5.74, -7.59, 5.69], ["Rh", 7.6, -5.66, 5.7], ["Rh", 9.49, -3.79, 5.69], ["Rh", 11.38, -1.91, 5.68], ["Rh", 5.7, -9.49, 7.61], ["Rh", 7.57, -7.6, 7.64], ["Rh", 9.47, -5.68, 7.61], ["Rh", 1.9, -1.91, 0.02], ["Rh", 3.8, -0.03, 0.0], ["Rh", 5.71, 1.9, -0.02], ["Rh", 1.89, -3.83, 1.9], ["Rh", 3.81, -1.89, 1.89], ["Rh", 5.71, -0.01, 1.91], ["Rh", 3.86, -3.82, 3.78], ["Rh", 3.85, -5.72, 5.69], ["Rh", 3.82, -7.58, 7.59], ["Rh", 3.84, -9.5, 9.48]]}, "run_times": ["relaxations with the learned potential PET-MAD, and not DFT, 4 runs (208 atoms): 23 to 39 s each on 4 vCPUs (AMD EPYC, Intel Xeon).", "PBEsol relaxation, in VASP, 4 runs (208 atoms): 1,520 to 5,182 s each on 32 vCPUs (AMD EPYC, Intel Xeon).", "r²SCAN single point with optical matrix elements, in VASP, 6 runs (208 atoms): 2,583 to 6,573 s each on 32 vCPUs (AMD EPYC, Intel Xeon).", "PBEsol single point with optical matrix elements, in VASP, 6 runs (208 atoms): 1,540 to 4,510 s each on 32 vCPUs (AMD EPYC, Intel Xeon).", "LDA single point with optical matrix elements, in VASP, 6 runs (208 atoms): 1,987 to 5,124 s each on 32 vCPUs (AMD EPYC)."]}